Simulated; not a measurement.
{"material": "amorphous Ti₀.₉Al₀.₁O₁.₉₅ on Si", "family": "amorphous insulators on silicon, germanium and other cubic channels", "design": {"channel": "Si", "host": "Ti", "guest": "Al", "share": 0.1, "nitrogen": 0}, "what": "one periodic stack of amorphous Ti₀.₉Al₀.₁O₁.₉₅ and Si(001), with two interfaces", "formula": "Al4Ti36O94Si88", "method": "A stack is periodic, with two abrupt interfaces on Si(001), and has no native oxide, interlayer, hydrogen or fixed charge. The insulator has just enough extra anions to take the electrons of the faces' cut bonds. The insulator was melted and quenched between the faces by the learned potential PET-MAD, with every mass set to 25 u, under restraints that keep the channel whole, its back bonds free of anions, the anions apart and the film unpolarised. Then r²SCAN relaxed it for up to about eight steps at one k-point, with the channel's inner planes held, and lined up the two sides by the potentials at their atoms. The insulator's edges are medians over 6 cells of the glass alone, which PET-MAD quenched and r²SCAN relaxed. They are from PBE0 with 1/ε∞ of exact exchange, in one snapshot of PET-MAD's zero-point and 300 K vibrations. The channel's edges are HSE06's at r²SCAN's lattice, with the valence edge raised as spin–orbit coupling raises r²SCAN's. The code is our DFT code, but for the channel's lattice and spin–orbit shift and the glass's ε∞, which are VASP's.", "check_against_measurements": {"summary": "This method failed its check, against internal photoemission from one group on 12 channels and photoemission from seven groups on silicon. Between channels, a change in the insulator's conduction edge over the channel's valence edge was 0.68 eV off (root mean square), where 0.5 was allowed and predicting no change gives 0.70. A change of insulator was 0.69 eV off for electrons, against 0.64, and 0.87 for holes, against 0.92. Without silica, both were about twice as far off as predicting no change. Against internal photoemission, the conduction edges of insulators other than silica lay 0.5 eV too low on silicon, on average, and 0.5 eV too high on germanium. Barriers for holes were 0.7 eV too high on average, and Al₂O₃'s and HfO₂'s on silicon 0.9 to 2.3 eV too high. Nine of the alloy channels weren't compared, SiGe among them. The channel's gap, which the barrier for electrons subtracts, is unchecked, as are the density, the permittivity and the bonds.", "properties": {}}, "caveats": ["The potential feels no long-range field, and it sets where the ions near the interface end up, and so the interface's dipole. Melting eight pairs again in r²SCAN moved their mean barriers by up to 0.7 eV, and the standard errors leave that out.", "A stack has a gap if r²SCAN gives it over 0.3 eV at its one k-point. The others are averaged in, and the mean is unsound if they are the majority.", "By our own rule, a cell is partly crystallised if its cations' strongest Bragg peak is over half a perfect crystal's. Glassy ones have 0.15 to 0.4 of it, and some lie between.", "The hybrid's gaps of these glasses can miss those of real films by about 2 eV either way. Silica's is 9.9 eV against a measured 8.9 (Afanas'ev and Stesmans, 2000)."], "against_photoemission": "This very pair wasn't compared. In the check's TiO₂ on Si, the barrier for holes is 1.13 eV above one group's measured value. This design may miss by another amount.", "this_stack": {"electron_barrier_ev": 0.105, "hole_barrier_ev": 3.532, "r2scan_gap_at_one_k_point_ev": 0.009}, "mean_of_all_stacks": {"electron_barrier_ev": 0.201, "hole_barrier_ev": 3.436, "percent_with_a_gap": 50.0}, "partly_crystallised": false, "strongest_bragg_peak_of_the_cations": 0.174, "mean_atom_of_the_channel_faces": {"bonds_to_insulator_anions": 2.0, "bonds_to_insulator_cations": 0.0, "bonds_along_the_face": 0.0, "share_with_under_four_bonds": 0.0}, "largest_force_left_ev_angstrom": 0.044, "quench_ps": 13.8, "structure_from_learned_potential": {"lattice_angstrom": [[10.88, 0.0, 0.0], [0.0, 10.88, 0.0], [0.0, 0.0, 32.424]], "sites_fractional": [["Si", 0.967, 0.9888, 0.4194], ["Si", 0.2566, 0.2792, 0.4208], ["Si", 0.0249, 0.5087, 0.4193], ["Si", 0.211, 0.7289, 0.4176], ["Si", 0.5154, 0.0335, 0.4229], ["Si", 0.7361, 0.2211, 0.4185], ["Si", 0.4775, 0.4683, 0.4231], ["Si", 0.777, 0.7693, 0.4233], ["Si", 0.1287, 0.3796, 0.3733], ["Si", 0.3688, 0.1307, 0.3802], ["Si", 0.1133, 0.8782, 0.3776], ["Si", 0.3731, 0.623, 0.3818], ["Si", 0.6242, 0.3706, 0.3799], ["Si", 0.866, 0.1181, 0.3727], ["Si", 0.6217, 0.8756, 0.3831], ["Si", 0.8755, 0.6218, 0.3804], ["Si", 0.9987, 0.2487, 0.3353], ["Si", 0.2486, 0.0002, 0.3374], ["Si", 0.9954, 0.7475, 0.3357], ["Si", 0.2551, 0.5047, 0.3345], ["Si", 0.498, 0.2493, 0.3364], ["Si", 0.741, 0.9914, 0.3346], ["Si", 0.4991, 0.7496, 0.339], ["Si", 0.7482, 0.4992, 0.3377], ["Si", 0.125, 0.125, 0.2936], ["Si", 0.375, 0.375, 0.2936], ["Si", 0.125, 0.625, 0.2936], ["Si", 0.375, 0.875, 0.2936], ["Si", 0.625, 0.125, 0.2936], ["Si", 0.875, 0.375, 0.2936], ["Si", 0.625, 0.625, 0.2936], ["Si", 0.875, 0.875, 0.2936], ["Si", 0.0, 0.0, 0.2517], ["Si", 0.25, 0.25, 0.2517], ["Si", 0.0, 0.5, 0.2517], ["Si", 0.25, 0.75, 0.2517], ["Si", 0.5, 0.0, 0.2517], ["Si", 0.75, 0.25, 0.2517], ["Si", 0.5, 0.5, 0.2517], ["Si", 0.75, 0.75, 0.2517], ["Si", 0.125, 0.375, 0.2097], ["Si", 0.375, 0.125, 0.2097], ["Si", 0.125, 0.875, 0.2097], ["Si", 0.375, 0.625, 0.2097], ["Si", 0.625, 0.375, 0.2097], ["Si", 0.875, 0.125, 0.2097], ["Si", 0.625, 0.875, 0.2097], ["Si", 0.875, 0.625, 0.2097], ["Si", 0.0, 0.25, 0.1678], ["Si", 0.25, 0.0, 0.1678], ["Si", 0.0, 0.75, 0.1678], ["Si", 0.25, 0.5, 0.1678], ["Si", 0.5, 0.25, 0.1678], ["Si", 0.75, 0.0, 0.1678], ["Si", 0.5, 0.75, 0.1678], ["Si", 0.75, 0.5, 0.1678], ["Si", 0.125, 0.125, 0.1258], ["Si", 0.375, 0.375, 0.1258], ["Si", 0.125, 0.625, 0.1258], ["Si", 0.375, 0.875, 0.1258], ["Si", 0.625, 0.125, 0.1258], ["Si", 0.875, 0.375, 0.1258], ["Si", 0.625, 0.625, 0.1258], ["Si", 0.875, 0.875, 0.1258], ["Si", 0.0003, 0.998, 0.083], ["Si", 0.2549, 0.2489, 0.0835], ["Si", 0.9996, 0.4977, 0.0848], ["Si", 0.2521, 0.7503, 0.0839], ["Si", 0.4978, 0.0013, 0.0837], ["Si", 0.7534, 0.2494, 0.0823], ["Si", 0.5029, 0.4925, 0.0839], ["Si", 0.7499, 0.7542, 0.086], ["Si", 0.1265, 0.3733, 0.0436], ["Si", 0.3813, 0.128, 0.0395], ["Si", 0.1294, 0.8756, 0.0411], ["Si", 0.3759, 0.6177, 0.0444], ["Si", 0.6296, 0.3744, 0.0393], ["Si", 0.877, 0.1215, 0.0396], ["Si", 0.6261, 0.8762, 0.044], ["Si", 0.8755, 0.6305, 0.0462], ["Si", 0.029, 0.2279, 0.0011], ["Si", 0.2371, 0.0186, 0.9993], ["Si", 0.0168, 0.7299, 0.0029], ["Si", 0.2256, 0.5216, 0.0027], ["Si", 0.5276, 0.2302, 0.9957], ["Si", 0.7277, 0.0141, 0.9993], ["Si", 0.5216, 0.7255, 0.0064], ["Si", 0.7352, 0.5321, 0.0032], ["Ti", 0.6265, 0.8967, 0.6994], ["Ti", 0.581, 0.0428, 0.6184], ["Al", 0.2466, 0.0414, 0.9051], ["O", 0.7798, 0.3064, 0.9093], ["O", 0.7282, 0.1351, 0.8112], ["O", 0.2996, 0.3724, 0.6264], ["O", 0.2862, 0.0036, 0.7821], ["O", 0.3257, 0.3985, 0.8821], ["O", 0.5595, 0.8958, 0.5916], ["O", 0.1003, 0.1036, 0.9012], ["O", 0.6092, 0.5232, 0.8899], ["O", 0.0995, 0.6314, 0.7332], ["O", 0.2112, 0.5879, 0.5774], ["Ti", 0.6782, 0.2647, 0.7818], ["Ti", 0.1909, 0.7556, 0.8545], ["Al", 0.62, 0.6748, 0.8706], ["Ti", 0.9407, 0.8488, 0.8293], ["O", 0.3693, 0.3705, 0.4358], ["O", 0.3274, 0.7737, 0.7379], ["O", 0.9843, 0.2927, 0.9593], ["Ti", 0.9102, 0.9489, 0.7174], ["O", 0.4807, 0.283, 0.9521], ["Ti", 0.6556, 0.5382, 0.7775], ["O", 0.7498, 0.9892, 0.7335], ["Ti", 0.9909, 0.5747, 0.8557], ["O", 0.9551, 0.2546, 0.8453], ["O", 0.4543, 0.1449, 0.6023], ["O", 0.4878, 0.8264, 0.6712], ["Ti", 0.1176, 0.9522, 0.6321], ["O", 0.9696, 0.9062, 0.6632], ["O", 0.9408, 0.7854, 0.7322], ["O", 0.7971, 0.4277, 0.6681], ["O", 0.628, 0.6305, 0.9894], ["O", 0.6254, 0.1299, 0.4347], ["Ti", 0.694, 0.3986, 0.8701], ["Ti", 0.8452, 0.2931, 0.7027], ["Ti", 0.3038, 0.2048, 0.6142], ["O", 0.0012, 0.078, 0.4571], ["O", 0.1144, 0.5673, 0.6542], ["O", 0.3177, 0.5294, 0.7639], ["O", 0.0072, 0.4901, 0.8005], ["Ti", 0.2631, 0.5338, 0.627], ["O", 0.1204, 0.6256, 0.9931], ["O", 0.7711, 0.9446, 0.9576], ["O", 0.8547, 0.5019, 0.8757], ["O", 0.5366, 0.4108, 0.773], ["Ti", 0.4062, 0.8931, 0.7879], ["O", 0.1494, 0.8554, 0.5906], ["O", 0.0582, 0.4811, 0.9045], ["O", 0.7482, 0.746, 0.8954], ["O", 0.8933, 0.9555, 0.8798], ["Ti", 0.041, 0.716, 0.6858], ["Ti", 0.8405, 0.0519, 0.6327], ["O", 0.9937, 0.0699, 0.6034], ["O", 0.9021, 0.6329, 0.6662], ["O", 0.9928, 0.4221, 0.4578], ["O", 0.1852, 0.8105, 0.6691], ["O", 0.4427, 0.7871, 0.9701], ["O", 0.1209, 0.2244, 0.7826], ["O", 0.3283, 0.7546, 0.8152], ["O", 0.1987, 0.2097, 0.5714], ["O", 0.133, 0.1243, 0.9899], ["Ti", 0.3489, 0.7466, 0.6801], ["O", 0.6197, 0.6478, 0.8155], ["O", 0.8765, 0.8768, 0.4354], ["O", 0.497, 0.7667, 0.888], ["O", 0.5287, 0.9468, 0.8225], ["O", 0.6395, 0.6417, 0.6339], ["O", 0.8861, 0.6807, 0.8168], ["Ti", 0.8506, 0.8413, 0.9217], ["Ti", 0.7206, 0.605, 0.6812], ["O", 0.2686, 0.4725, 0.9582], ["O", 0.3686, 0.702, 0.6157], ["O", 0.0979, 0.7721, 0.8025], ["Ti", 0.2272, 0.5103, 0.9039], ["O", 0.4153, 0.3172, 0.7054], ["O", 0.4476, 0.9975, 0.4662], ["O", 0.1682, 0.2466, 0.4589], ["O", 0.7218, 0.1275, 0.6032], ["O", 0.6734, 0.2772, 0.7194], ["Ti", 0.994, 0.2499, 0.4712], ["O", 0.1754, 0.5852, 0.848], ["O", 0.0458, 0.0054, 0.8233], ["O", 0.8102, 0.5606, 0.7463], ["O", 0.5425, 0.0686, 0.6768], ["O", 0.2637, 0.8985, 0.8797], ["O", 0.9937, 0.3562, 0.6099], ["Ti", 0.9456, 0.632, 0.7667], ["O", 0.2839, 0.9724, 0.9536], ["O", 0.5681, 0.2865, 0.8614], ["Ti", 0.5984, 0.6461, 0.4927], ["O", 0.9556, 0.7747, 0.9602], ["O", 0.5867, 0.5595, 0.7191], ["Ti", 0.4381, 0.2799, 0.8962], ["Ti", 0.5398, 0.7317, 0.5988], ["O", 0.87, 0.1395, 0.6795], ["Ti", 0.9929, 0.3164, 0.7954], ["O", 0.492, 0.75, 0.4714], ["Al", 0.2559, 0.743, 0.5752], ["Ti", 0.3749, 0.8077, 0.9191], ["Ti", 0.3773, 0.8572, 0.4875], ["Ti", 0.9694, 0.4621, 0.6533], ["O", 0.7986, 0.8969, 0.8067], ["O", 0.7306, 0.4095, 0.8112], ["O", 0.2666, 0.6829, 0.9095], ["O", 0.6275, 0.12, 0.9873], ["O", 0.7222, 0.9441, 0.6497], ["Ti", 0.0346, 0.2249, 0.5773], ["O", 0.5444, 0.509, 0.4663], ["O", 0.7138, 0.7579, 0.7031], ["O", 0.2468, 0.8065, 0.4589], ["O", 0.5394, 0.9048, 0.7493], ["O", 0.1174, 0.621, 0.4335], ["O", 0.3463, 0.8192, 0.5399], ["Ti", 0.5274, 0.1947, 0.7139], ["Al", 0.1375, 0.0634, 0.7802], ["Ti", 0.436, 0.4695, 0.728], ["O", 0.2256, 0.0774, 0.6426], ["O", 0.5441, 0.149, 0.7667], ["O", 0.3565, 0.5765, 0.6816], ["Ti", 0.9814, 0.0983, 0.8659], ["O", 0.0336, 0.0195, 0.7414], ["O", 0.8251, 0.2553, 0.4562], ["Ti", 0.2391, 0.6712, 0.7712], ["O", 0.9992, 0.3664, 0.6973], ["O", 0.0163, 0.7484, 0.8757], ["O", 0.9778, 0.245, 0.5269], ["O", 0.861, 0.2758, 0.7607], ["O", 0.8215, 0.4943, 0.9647], ["O", 0.578, 0.6613, 0.5497], ["Ti", 0.902, 0.404, 0.9265], ["O", 0.7353, 0.7041, 0.4668], ["O", 0.3607, 0.1394, 0.89], ["Ti", 0.6605, 0.9895, 0.7901]]}, "structure_after_r2scan": {"lattice_angstrom": [[10.88, 0.0, 0.0], [0.0, 10.88, 0.0], [0.0, 0.0, 32.424]], "sites_fractional": [["Si", 0.968, 0.9884, 0.4182], ["Si", 0.2577, 0.2791, 0.4195], ["Si", 0.0261, 0.5079, 0.4185], ["Si", 0.2126, 0.7278, 0.4167], ["Si", 0.5176, 0.0332, 0.4214], ["Si", 0.7379, 0.2209, 0.4175], ["Si", 0.4781, 0.4683, 0.4218], ["Si", 0.778, 0.7695, 0.4218], ["Si", 0.1288, 0.3789, 0.3724], ["Si", 0.3694, 0.13, 0.3795], ["Si", 0.1151, 0.8782, 0.3772], ["Si", 0.3747, 0.6236, 0.3813], ["Si", 0.6256, 0.371, 0.3793], ["Si", 0.8674, 0.1182, 0.3718], ["Si", 0.6219, 0.8745, 0.3824], ["Si", 0.876, 0.621, 0.3798], ["Si", 0.9991, 0.2487, 0.3348], ["Si", 0.249, 0.0, 0.3369], ["Si", 0.9961, 0.7477, 0.3357], ["Si", 0.2556, 0.505, 0.3345], ["Si", 0.4985, 0.2494, 0.3363], ["Si", 0.7412, 0.9912, 0.3345], ["Si", 0.4994, 0.7495, 0.3383], ["Si", 0.7487, 0.4993, 0.3372], ["Si", 0.125, 0.125, 0.2936], ["Si", 0.375, 0.375, 0.2936], ["Si", 0.125, 0.625, 0.2936], ["Si", 0.375, 0.875, 0.2936], ["Si", 0.625, 0.125, 0.2936], ["Si", 0.875, 0.375, 0.2936], ["Si", 0.625, 0.625, 0.2936], ["Si", 0.875, 0.875, 0.2936], ["Si", 0.0, 0.0, 0.2517], ["Si", 0.25, 0.25, 0.2517], ["Si", 0.0, 0.5, 0.2517], ["Si", 0.25, 0.75, 0.2517], ["Si", 0.5, 0.0, 0.2517], ["Si", 0.75, 0.25, 0.2517], ["Si", 0.5, 0.5, 0.2517], ["Si", 0.75, 0.75, 0.2517], ["Si", 0.125, 0.375, 0.2097], ["Si", 0.375, 0.125, 0.2097], ["Si", 0.125, 0.875, 0.2097], ["Si", 0.375, 0.625, 0.2097], ["Si", 0.625, 0.375, 0.2097], ["Si", 0.875, 0.125, 0.2097], ["Si", 0.625, 0.875, 0.2097], ["Si", 0.875, 0.625, 0.2097], ["Si", 0.0, 0.25, 0.1678], ["Si", 0.25, 0.0, 0.1678], ["Si", 0.0, 0.75, 0.1678], ["Si", 0.25, 0.5, 0.1678], ["Si", 0.5, 0.25, 0.1678], ["Si", 0.75, 0.0, 0.1678], ["Si", 0.5, 0.75, 0.1678], ["Si", 0.75, 0.5, 0.1678], ["Si", 0.125, 0.125, 0.1258], ["Si", 0.375, 0.375, 0.1258], ["Si", 0.125, 0.625, 0.1258], ["Si", 0.375, 0.875, 0.1258], ["Si", 0.625, 0.125, 0.1258], ["Si", 0.875, 0.375, 0.1258], ["Si", 0.625, 0.625, 0.1258], ["Si", 0.875, 0.875, 0.1258], ["Si", 0.0003, 0.9985, 0.0828], ["Si", 0.2536, 0.2501, 0.0833], ["Si", 0.9996, 0.4981, 0.0846], ["Si", 0.2522, 0.7505, 0.0838], ["Si", 0.4971, 0.0022, 0.0836], ["Si", 0.7532, 0.2498, 0.0821], ["Si", 0.5025, 0.4933, 0.0837], ["Si", 0.7498, 0.7545, 0.0858], ["Si", 0.1254, 0.3742, 0.0426], ["Si", 0.3805, 0.1303, 0.039], ["Si", 0.1304, 0.8769, 0.0405], ["Si", 0.3755, 0.6185, 0.0436], ["Si", 0.6306, 0.3761, 0.0386], ["Si", 0.8767, 0.1221, 0.039], ["Si", 0.6251, 0.8767, 0.0437], ["Si", 0.8771, 0.6323, 0.0458], ["Si", 0.0282, 0.2282, 0.0003], ["Si", 0.2366, 0.0214, 0.999], ["Si", 0.0182, 0.7315, 0.0025], ["Si", 0.2243, 0.5234, 0.0021], ["Si", 0.5278, 0.2325, 0.9957], ["Si", 0.7249, 0.0166, 0.9998], ["Si", 0.5235, 0.7249, 0.0062], ["Si", 0.7378, 0.5343, 0.0031], ["Ti", 0.6342, 0.9001, 0.6993], ["Ti", 0.5903, 0.0453, 0.6177], ["Al", 0.2568, 0.0411, 0.9045], ["O", 0.7781, 0.3133, 0.9093], ["O", 0.7326, 0.137, 0.8098], ["O", 0.3013, 0.372, 0.6262], ["O", 0.2899, 0.0043, 0.7804], ["O", 0.329, 0.3912, 0.8814], ["O", 0.5711, 0.8983, 0.591], ["O", 0.1166, 0.1133, 0.8963], ["O", 0.613, 0.53, 0.8884], ["O", 0.1073, 0.6359, 0.7322], ["O", 0.2242, 0.5919, 0.5772], ["Ti", 0.681, 0.2671, 0.7817], ["Ti", 0.1997, 0.752, 0.8544], ["Al", 0.6279, 0.6805, 0.8691], ["Ti", 0.9461, 0.8463, 0.8298], ["O", 0.3694, 0.3715, 0.4343], ["O", 0.3372, 0.775, 0.737], ["O", 0.9828, 0.2914, 0.9577], ["Ti", 0.9161, 0.9541, 0.7161], ["O", 0.4843, 0.2859, 0.9511], ["Ti", 0.664, 0.542, 0.7762], ["O", 0.7556, 0.9927, 0.7339], ["Ti", 0.9978, 0.574, 0.8541], ["O", 0.9522, 0.2535, 0.8445], ["O", 0.4635, 0.147, 0.6013], ["O", 0.4959, 0.833, 0.6712], ["Ti", 0.1287, 0.9534, 0.6327], ["O", 0.9775, 0.9065, 0.6616], ["O", 0.9465, 0.792, 0.7324], ["O", 0.8034, 0.429, 0.6678], ["O", 0.6309, 0.6322, 0.9882], ["O", 0.6277, 0.1289, 0.4332], ["Ti", 0.6979, 0.4043, 0.8696], ["Ti", 0.8534, 0.2968, 0.7024], ["Ti", 0.3116, 0.2058, 0.6129], ["O", 0.0026, 0.0781, 0.4557], ["O", 0.1181, 0.5712, 0.6522], ["O", 0.3229, 0.531, 0.7624], ["O", 0.0122, 0.4901, 0.7995], ["Ti", 0.2689, 0.5349, 0.6271], ["O", 0.1197, 0.6266, 0.9902], ["O", 0.7654, 0.9488, 0.9567], ["O", 0.8596, 0.5026, 0.8739], ["O", 0.5427, 0.4142, 0.7714], ["Ti", 0.4108, 0.8959, 0.7873], ["O", 0.1595, 0.8603, 0.5902], ["O", 0.0629, 0.48, 0.9027], ["O", 0.7584, 0.7517, 0.8918], ["O", 0.9079, 0.9559, 0.8809], ["Ti", 0.0393, 0.7264, 0.6844], ["Ti", 0.8504, 0.0529, 0.6318], ["O", 0.0031, 0.0742, 0.6031], ["O", 0.9059, 0.6353, 0.665], ["O", 0.9943, 0.421, 0.4569], ["O", 0.1964, 0.8171, 0.6695], ["O", 0.4473, 0.7861, 0.9686], ["O", 0.1254, 0.225, 0.7831], ["O", 0.3342, 0.7569, 0.8138], ["O", 0.2079, 0.21, 0.5697], ["O", 0.1314, 0.1248, 0.9873], ["Ti", 0.3567, 0.751, 0.6793], ["O", 0.6279, 0.6532, 0.8137], ["O", 0.8764, 0.8773, 0.434], ["O", 0.5059, 0.7737, 0.8859], ["O", 0.5312, 0.9511, 0.8222], ["O", 0.6466, 0.6433, 0.6337], ["O", 0.8945, 0.683, 0.8155], ["Ti", 0.8498, 0.848, 0.9228], ["Ti", 0.7273, 0.6069, 0.6811], ["O", 0.2702, 0.4732, 0.9576], ["O", 0.3795, 0.7102, 0.615], ["O", 0.1058, 0.7718, 0.8011], ["Ti", 0.2338, 0.5061, 0.9033], ["O", 0.4229, 0.3216, 0.7036], ["O", 0.4499, 0.9965, 0.4646], ["O", 0.1687, 0.2459, 0.4573], ["O", 0.7318, 0.1269, 0.602], ["O", 0.68, 0.2794, 0.7193], ["Ti", 0.9958, 0.2488, 0.4705], ["O", 0.1816, 0.5823, 0.8466], ["O", 0.0465, 0.0042, 0.8206], ["O", 0.8157, 0.5635, 0.7446], ["O", 0.5529, 0.0729, 0.676], ["O", 0.2679, 0.8972, 0.8792], ["O", 0.0019, 0.3598, 0.6088], ["Ti", 0.9564, 0.6345, 0.7647], ["O", 0.2863, 0.9744, 0.9534], ["O", 0.5734, 0.2913, 0.859], ["Ti", 0.6001, 0.6456, 0.4915], ["O", 0.9573, 0.7801, 0.9596], ["O", 0.5913, 0.5638, 0.7181], ["Ti", 0.4459, 0.2765, 0.8954], ["Ti", 0.5489, 0.734, 0.5981], ["O", 0.8756, 0.1436, 0.6782], ["Ti", 0.9976, 0.3168, 0.7956], ["O", 0.4939, 0.7478, 0.4689], ["Al", 0.2667, 0.7478, 0.5749], ["Ti", 0.3838, 0.8085, 0.9179], ["Ti", 0.3808, 0.8569, 0.4862], ["Ti", 0.9763, 0.4649, 0.6522], ["O", 0.801, 0.8987, 0.8081], ["O", 0.7357, 0.4129, 0.8099], ["O", 0.28, 0.679, 0.9065], ["O", 0.626, 0.1217, 0.986], ["O", 0.7316, 0.9461, 0.6499], ["Ti", 0.0439, 0.2264, 0.5764], ["O", 0.5465, 0.5087, 0.4649], ["O", 0.7212, 0.7611, 0.7025], ["O", 0.2496, 0.805, 0.458], ["O", 0.5462, 0.9062, 0.7494], ["O", 0.1193, 0.6197, 0.4322], ["O", 0.3561, 0.8231, 0.5391], ["Ti", 0.5337, 0.1987, 0.7131], ["Al", 0.1409, 0.0641, 0.7788], ["Ti", 0.442, 0.4724, 0.7276], ["O", 0.2352, 0.082, 0.6425], ["O", 0.5451, 0.1543, 0.7658], ["O", 0.3629, 0.5795, 0.6794], ["Ti", 0.9909, 0.0987, 0.8644], ["O", 0.0442, 0.0259, 0.7373], ["O", 0.8274, 0.2548, 0.455], ["Ti", 0.2444, 0.6744, 0.7697], ["O", 0.0075, 0.3681, 0.6958], ["O", 0.028, 0.7467, 0.874], ["O", 0.9815, 0.242, 0.527], ["O", 0.868, 0.279, 0.7601], ["O", 0.8249, 0.5014, 0.9636], ["O", 0.582, 0.6637, 0.5489], ["Ti", 0.9043, 0.4081, 0.9264], ["O", 0.7362, 0.7032, 0.4653], ["O", 0.3769, 0.1321, 0.889], ["Ti", 0.6663, 0.9885, 0.7903]]}, "definitions": "The barrier for holes is the channel's valence edge less the insulator's, and that for electrons is the insulator's conduction edge less the channel's. By our own rule, the glass's valence edge passes over one filled level for every 20 anions, which in oxides usually puts it 0.2 to 0.7 eV under the highest, and with nitrogen can put it further. Its conduction edge passes over up to as many empty levels that are spread over fewer than ten atoms.", "run_times": ["r²SCAN and HSE06 on the channel's crystal in our DFT code (8 atoms): 26 s on 16 vCPUs (Intel Xeon).", "melt, quench and vibrations of the glass with PET-MAD, 6 runs (106 atoms): 2,330 to 3,290 s each on 4 vCPUs (AMD EPYC).", "r²SCAN relaxation of the glass in our DFT code, 6 runs (106 atoms): 191 to 702 s each on 16 vCPUs (AMD EPYC, Intel Xeon).", "levels of the glass in our DFT code, once with HSE06 and twice with dielectric-dependent PBE0, 6 runs (106 atoms): 245 to 395 s each on 16 vCPUs (AMD EPYC).", "melt and quench of the insulator on the channel with PET-MAD, 10 runs (222 atoms): 589 to 4,146 s each on 16 vCPUs (AMD EPYC, Intel Xeon).", "r²SCAN relaxation of the stack in our DFT code, 10 runs (222 atoms): 184 to 561 s each on 16 vCPUs (AMD EPYC, Intel Xeon)."]}